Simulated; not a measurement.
{"formula": "Mg4TiN4", "space_group": "P-1", "property": "refractive index and optical absorption", "method": {"name": "r²SCAN by independent particles, moved to HSE06's gap, without excitons, local fields, phonons or spin–orbit coupling", "program": "dft", "known_error": "In our tests on 54 crystals with direct gaps over 1.2 eV, it missed the refractive index measured below the gap by 3% on average, while Abbe numbers were about a quarter too high, and absorption near the edge was often only half the measured."}, "notes": ["The onsets share the error of HSE06's gap. In our tests on 150 semiconductors to which it gave 1 to 4 eV, HSE06 missed the measured gap by 0.3 eV on average, and was up to about 1 eV too narrow in ionic ones.", "The remaining notes are on the crystal's structure and ground state.", "The gap in r²SCAN is typically 20 to 30% too narrow, by our tests."], "structure": {"cell": {"a": 5.425, "b": 5.443, "c": 8.218, "alpha": 70.68, "beta": 83.6, "gamma": 68.86}, "sites": [["Mg", "2i", 0.2269, 0.3235, 0.2957], ["Mg", "2i", 0.2366, 0.5549, 0.9258], ["Mg", "2i", 0.2421, 0.9793, 0.0867], ["Mg", "2i", 0.2548, 0.74, 0.5028], ["Ti", "2i", 0.2221, 0.1072, 0.7302], ["N", "2i", 0.0063, 0.9148, 0.696], ["N", "2i", 0.0101, 0.309, 0.8792], ["N", "2i", 0.3404, 0.3196, 0.5268], ["N", "2i", 0.4929, 0.8088, 0.8915]], "relaxed_in": "r²SCAN", "starting_structure": "a calculated one from the Materials Project"}, "values": {"refractive_index_at_long_wavelengths": 2.3, "electronic_permittivity": 5.3, "refractive_index_at_589_nm": 2.41, "refractive_index_at_589_nm_by_polarisation": {"at 38° from a": 2.38, "at 22° from b": 2.39, "at 40° from c": 2.48}, "birefringence_at_long_wavelengths": 0.091, "birefringence_at_589_nm": 0.098, "abbe_number": 15, "onset_of_direct_absorption_at_1_per_μm_eV": 3.38, "onset_above_band_gap_eV": 0.6, "onset_of_direct_absorption_at_10_per_μm_eV": 3.94, "direct_absorption_at_589_nm_per_μm": 0, "efficiency_of_an_ideal_solar_cell_0.5_μm_thick_by_direct_absorption_percent": 2.6}, "ground_state": {"method": "r²SCAN", "program": "dft", "energy_above_hull_meV_per_atom": 34, "magnetic_order": "none"}, "notes_on_the_results": {"notes": ["Every transition is moved up by 0.52 eV, which makes the least direct gap 2.90 eV, as in HSE06. The band gap in HSE06 is 2.78 eV, and without phonons nothing is absorbed between the two.", "The transition across r²SCAN's least direct gap, at Γ, is weak: its Kane energy 2|p|²/m is 0.35 eV, as a mean over polarisations. The first transition at that point whose mean Kane energy is 1 eV or more lies 1.00 eV higher.", "Direct absorption that is under 1 per μm, but can still matter in a thick piece, begins at the least direct gap of 2.90 eV.", "Some polarisation reaches 1 per μm at 3.15 eV, and at 3.63 eV all of them do, a spread of 0.47 eV.", "Up to 10 eV, the mean ε₂, smoothed, has a peak of 9.0 at 6.0 eV.", "Sunlight (AM1.5G) offers 3.2 mA/cm² above the band gap of 2.78 eV, of which a film 500 nm thick on a mirror, with no reflection at its front, absorbs 1.1. With only the radiative loss of a perfect absorber with that gap, a film's efficiency would be 2.6%."]}, "run_times": {"this_property": ["HSE06 single point with band energies (18 atoms, 60 k-points, bands at 1 k-point): 78 s on 16 vCPUs (AMD EPYC).", "r²SCAN single point with independent-particle optics, 2 runs (18 atoms, 75 k-points): 15 s (1 k-point for the optics, 35 empty bands) and 5.6 min (59 empty bands) on 4 vCPUs (AMD EPYC).", "Together these used 44 vCPU-minutes."]}}